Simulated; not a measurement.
{"formula": "Nd2Ti4O11", "space_group": "C2/c", "property": "orbital make-up of the electronic states", "method": {"name": "r²SCAN, with Löwdin's projections of the states", "program": "our DFT code", "known_error": "In our tests on 61 crystals, our DFT code and VASP agreed within 0.05 eV on a centre and 1 point on a share nine times in ten, but another choice of orbitals often changes a share by 10 to 60% of itself, and typically moves a centre by 0.1 eV, or by 0.3 for an early metal's d and 0.7 for a metal's p."}, "notes": ["Our DFT code projects the states on free atoms' orbitals, made orthogonal by Löwdin's method, and our own script averages over energy, so counts and shares are approximate.", "A shell's centre is the mean energy of the middle 80% of its filled states, over all its element's atoms, and its marks are the means around their 10% and 90% points. Its count includes its share of the bonds, so a formally empty shell has one too.", "What a shell has below the lowest energy that is counted, as in the 2s bands of N, O and F, is left out, so its count can be short.", "Energies are from the valence-band top, and states are counted down to −12 eV. A shell may have gaps between its marks, so its centre is a mean and needn't be a level. Weight in a distant band can pull a mark far out, and the centre too.", "The shares of the highest filled and the lowest empty state are means over any states that are degenerate with them. Those within 0.3 eV can differ, since a flatter band nearby can outweigh that state.", "The rest of the states lies in shells that aren't named, such as most elements' outer s, or in no orbital, as between the atoms. Most metals' empty p shells aren't projected on, so their neighbours' counts and shares take in part of that weight.", "The d shell of Nd is wide enough to take in part of the neighbours' states, so its weight in the filled states can be too high.", "The remaining notes are on the crystal's structure and ground state.", "Nd is calculated as trivalent, with its 4f electrons held in the core, so their moment and levels are left out. Its PAW file is pslibrary's, regenerated with an added f projector that was set by agreement with VASP.", "The gap in r²SCAN is usually too narrow, but the 4f levels that are left out, above all Pr's and Tb's, can really lie inside a wide gap, and make the real one narrower still."], "structure": {"cell": {"a": 13.6, "b": 5.09, "c": 12.752, "beta": 108.86}, "sites": [["Nd", "8f", 0.1978, 0.0056, 0.094], ["Ti", "8f", 0.0301, 0.4485, 0.9026], ["Ti", "8f", 0.1099, 0.057, 0.3097], ["O", "4e", 0, 0.3451, 0.25], ["O", "8f", 0.045, 0.1424, 0.6682], ["O", "8f", 0.0676, 0.351, 0.0558], ["O", "8f", 0.1384, 0.2792, 0.4386], ["O", "8f", 0.1578, 0.2293, 0.9033], ["O", "8f", 0.2189, 0.1642, 0.2774]], "relaxed_in": "r²SCAN", "starting_structure": "a calculated one from the Materials Project"}, "values": {"filled_shells": {"Nd 5d": {"electrons_per_atom": 1.1, "centre_eV": -2.49, "lower_mark_eV": -3.7, "upper_mark_eV": -0.8}, "Ti 3d": {"electrons_per_atom": 2.0, "centre_eV": -2.71, "lower_mark_eV": -3.8, "upper_mark_eV": -1.0}, "O 2p": {"electrons_per_atom": 4.9, "centre_eV": -1.88, "lower_mark_eV": -3.6, "upper_mark_eV": -0.4}}, "shares_within_0.3_eV_of_the_valence_band_top_percent": {"O 2p": 94, "Ti 3d": 3, "Nd 5d": 1, "the rest": 2}, "shares_within_0.3_eV_of_the_conduction_band_bottom_percent": {"Ti 3d": 87, "O 2p": 9, "Nd 5d": 2, "the rest": 2}, "shares_of_the_highest_filled_state_percent": {"O 2p": 96, "Ti 3d": 1, "the rest": 2}, "shares_of_the_lowest_empty_state_percent": {"Ti 3d": 87, "O 2p": 9, "Nd 5d": 1, "the rest": 2}}, "ground_state": {"method": "r²SCAN", "program": "our DFT code", "energy_above_hull_meV_per_atom": 0, "magnetic_order_without_4f_moments": "none"}, "run_times": {"this_property": ["Our DFT code, r²SCAN single point with density of states (34 atoms, 6×6×6 k-mesh, 12×12×12 k-mesh for the density of states): 24 min on 16 vCPUs (AMD EPYC)."]}}